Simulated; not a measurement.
{"formula": "RbCu2HgCl6", "space_group": "P-1", "property": "electric field gradients and quadrupole couplings", "method": {"name": "r²SCAN+U+rVV10 (U = 3 eV on Cu)", "program": "dft", "known_error": "These runs use the DFT code's usual PAW data, as the ground state did."}, "notes": ["The gradients are for atoms at rest. Vzz is the tensor's principal value of largest size. A coupling is the size of eQVzz/h, for the isotope's tabulated quadrupole moment Q (Stone, IAEA, INDC(NDS)-0833, 2021). A site's number counts its element's sites in the structure's order.", "Spin–orbit coupling is left out, which can move the gradients at and beside Hg. In our tests it moved some heavy elements' by next to nothing, and Bi's in Bi₂Se₃ by over half.", "We haven't compared a gradient at Hg with measurement, so the known error doesn't cover it.", "The gradients are those of the magnetic state, whose order, uneven filling of the orbitals or slight distortion can give a site a gradient or an asymmetry that the structure's symmetry forbids. Where it makes a site's atoms differ, the largest is given. An NQR line leaves out the hyperfine field of that order, which would split it.", "The remaining notes are on the crystal's structure and ground state.", "In our tests on five chlorides and bromides, the gap in r²SCAN with a U was up to 1.5 eV too narrow.", "r²SCAN+U+rVV10 can choose the wrong magnetic order, or give one to a crystal that really has none."], "caution": "Some of these results are doubtful; see the notes after them.", "values": {"sites": {"Rb": {"Vzz_1e21_V_per_m2": -1.85, "asymmetry": 0.57, "isotope": "87Rb", "quadrupole_coupling_size_MHz": 5.99, "highest_NQR_line_MHz": 3.15}, "Cu1": {"Vzz_1e21_V_per_m2": -6.32, "asymmetry": 0.13, "isotope": "63Cu", "quadrupole_coupling_size_MHz": 33.6, "highest_NQR_line_MHz": 16.9}, "Cu2": {"Vzz_1e21_V_per_m2": -7.03, "asymmetry": 0.34, "isotope": "63Cu", "quadrupole_coupling_size_MHz": 37.4, "highest_NQR_line_MHz": 19.1}, "Hg": {"Vzz_1e21_V_per_m2": -57.3, "asymmetry": 0.09, "Vzz_axis": "towards a neighbouring Cl", "isotope": "201Hg", "quadrupole_coupling_size_MHz": 536, "highest_NQR_line_MHz": 268}, "Cl1": {"Vzz_1e21_V_per_m2": -8.56, "asymmetry": 0.28, "isotope": "35Cl", "quadrupole_coupling_size_MHz": 16.9, "highest_NQR_line_MHz": 8.57}, "Cl2": {"Vzz_1e21_V_per_m2": 24.1, "asymmetry": 0.09, "isotope": "35Cl", "quadrupole_coupling_size_MHz": 47.5, "highest_NQR_line_MHz": 23.8}, "Cl3": {"Vzz_1e21_V_per_m2": -7.33, "asymmetry": 0.58, "isotope": "35Cl", "quadrupole_coupling_size_MHz": 14.5, "highest_NQR_line_MHz": 7.63}, "Cl4": {"Vzz_1e21_V_per_m2": -9.81, "asymmetry": 0.87, "isotope": "35Cl", "quadrupole_coupling_size_MHz": 19.4, "highest_NQR_line_MHz": 10.8}, "Cl5": {"Vzz_1e21_V_per_m2": -9.7, "asymmetry": 0.83, "isotope": "35Cl", "quadrupole_coupling_size_MHz": 19.2, "highest_NQR_line_MHz": 10.6}, "Cl6": {"Vzz_1e21_V_per_m2": 22.8, "asymmetry": 0.12, "isotope": "35Cl", "quadrupole_coupling_size_MHz": 45.0, "highest_NQR_line_MHz": 22.6}}}, "structure": {"cell": {"a": 6.132, "b": 8.444, "c": 9.752, "alpha": 82.7, "beta": 84.84, "gamma": 79.62}, "sites": [["Rb", "2i", 0.2157, 0.1737, 0.3813], ["Cu", "2i", 0.0947, 0.7897, 0.2706], ["Cu", "2i", 0.4115, 0.2235, 0.7353], ["Hg", "2i", 0.2346, 0.6364, 0.9068], ["Cl", "2i", 0.1166, 0.4065, 0.6575], ["Cl", "2i", 0.1261, 0.2734, 0.0147], ["Cl", "2i", 0.2163, 0.9938, 0.7298], ["Cl", "2i", 0.3245, 0.7668, 0.453], ["Cl", "2i", 0.3413, 0.8787, 0.1076], ["Cl", "2i", 0.4246, 0.4655, 0.1976]], "relaxed_in": "r²SCAN+U+rVV10 (U = 3 eV on Cu)", "starting_structure": "a calculated one from the Alexandria database"}, "ground_state": {"method": "r²SCAN+U+rVV10", "program": "dft", "energy_above_hull_meV_per_atom": 47, "magnetic_order": "antiferromagnetic"}, "notes_on_the_results": {"notes": ["Where the asymmetry is near 1, Vzz's sign and axis say little.", "The remaining notes are on the crystal's structure and ground state.", "The crystal's relaxation began in space group C2/c with 20 atoms in the primitive cell, and didn't keep that symmetry.", "The electrons with a U may settle in several states, and this is the lowest that a search found in this cell."]}, "run_times": {"this_property": ["r²SCAN+U+rVV10 single point with electric field gradients (40 atoms, 126 k-points, spin-polarised): 2.9 min on 60 vCPUs (Intel Xeon)."]}}